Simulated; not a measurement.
{"formula": "Ca4Pt2In5", "space_group": "P2/m", "property": "Bader charges", "method": {"name": "r²SCAN, with Bader's analysis of the density", "program": "our DFT code", "known_error": "In our tests on over 100 crystals, our DFT code's and VASP's mean charges of an element differed by 0.01 e in the median, and by about 0.3 e at most, in perchlorates, where our DFT code's match a calculation with all the electrons."}, "notes": ["Sites are numbered by element in the order of the structure's list, and are given only where an element's atoms differ by 0.05 e or more.", "A Bader charge is not an oxidation state: in a salt it's usually smaller, and in an alloy it also counts how the atoms share the space.", "Our own script averages the atoms' charges, and gives any maximum of the density on a bond between two like atoms of a non-metal or metalloid to those atoms.", "Electrons between the atoms, as in an electride, count as an atom's unless the density has a maximum there.", "The values leave out spin–orbit coupling."], "structure": {"cell": {"a": 7.658, "b": 3.751, "c": 9.791, "beta": 93.68}, "sites": [["Ca", "2m", 0.2745, 0, 0.5522], ["Ca", "2m", 0.3327, 0, 0.1399], ["Pt", "2n", 0.4298, 0.5, 0.3576], ["In", "1b", 0, 0.5, 0], ["In", "2n", 0.0602, 0.5, 0.3152], ["In", "2n", 0.3126, 0.5, 0.8347]], "relaxed_in": "r²SCAN", "starting_structure": "a calculated one from the Alexandria database"}, "values": {"mean_charges_e": {"Ca": 1.36, "Pt": -1.48, "In": -0.5}, "charges_of_unlike_sites_e": {"In1": -0.53, "In2": -0.47, "In3": -0.5}, "mean_basin_volumes_Å3": {"Ca": 14.3, "Pt": 29.0, "In": 33.1}}, "ground_state": {"method": "r²SCAN", "program": "our DFT code", "energy_above_hull_meV_per_atom": 116, "magnetic_order": "none"}, "run_times": {"this_property": ["Our DFT code, r²SCAN single point with Bader charges (11 atoms, 320 k-points): 13 s on 16 vCPUs (AMD EPYC)."]}}